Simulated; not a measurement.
{"formula": "KCoI3", "space_group": "P6_3/mmc", "property": "band gap", "method": {"name": "HSE06, without phonons or spin–orbit coupling, but for the values that name the coupling", "program": "dft", "known_error": "In our tests on 44 magnetic insulators of 3d metals, HSE06 missed the measured gap, mostly an edge of absorption, by 0.7 eV on average, and was usually too wide."}, "notes": ["Whether the gap is direct is judged in the zone of the magnetic cell, which is twice as large as the crystal's primitive cell and folds its bands.", "Excitations within a partly filled d shell can absorb light far below this gap.", "That is with the moments along c, and is only an estimate, since a magnet's band edges may be other states in the two methods.", "The remaining notes are on the crystal's structure and ground state.", "r²SCAN+U+rVV10 can choose the wrong magnetic order, or give one to a crystal that really has none."], "caution": "The crystal's structure or ground state is in some doubt; see the notes after the results.", "values": {"band_gap_eV": 2.77, "gap_type": "indirect, but nearly direct", "least_direct_gap_eV": 2.79, "band_gap_with_spin_orbit_eV": 2.66, "sizes_of_the_largest_moments_within_atomic_spheres_μB": {"Co": 2.63}}, "structure": {"cell": {"a": 7.908, "c": 6.64}, "sites": [["K", "2c", "1/3", "2/3", 0.25], ["Co", "2a", 0, 0, 0], ["I", "6h", 0.8345, 0.669, 0.25]], "relaxed_in": "r²SCAN+U+rVV10 (U = 2.3 eV on Co)", "starting_structure": "a guess, made by putting other elements into a structure that a learned potential had relaxed, and scaling its cell"}, "ground_state": {"method": "r²SCAN+U+rVV10", "program": "dft", "energy_above_hull_meV_per_atom": 71, "band_gap_eV": 1.9, "band_gap_with_spin_orbit_eV": 1.79, "magnetic_order": "antiferromagnetic"}, "notes_on_the_results": {"notes": ["The gap with spin–orbit coupling is HSE06's, less the 0.11 eV that the coupling takes from the gap in r²SCAN+U+rVV10 on this structure.", "The remaining notes are on the crystal's structure and ground state.", "In rougher runs, whose k-points may differ, another magnetic order lies only 0.8 meV per Co above the one that is given, and has a gap in r²SCAN+U+rVV10 that is about 0.6 eV narrower.", "The ground state's band edges weren't searched for again with spin–orbit coupling, so its gap with that may be too wide."]}, "run_times": {"this_property": ["HSE06 single point with band energies (20 atoms, 18 k-points, bands at 6 k-points, spin-polarised): 3.1 min on 32 vCPUs (Intel Xeon)."]}}